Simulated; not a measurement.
{"formula": "CaAu4Sb2", "space_group": "Pnma", "property": "core-level shift in X-ray photoemission", "of": {"line": "Sb 3d", "reference": "antimony, in space group 166"}, "method": {"name": "r²SCAN without spin–orbit coupling, with a core electron lifted to the Fermi level on one atom in a supercell of 112 atoms, and the valence electrons relaxed (ΔSCF). Our own script subtracts the reference crystal's result", "program": "VASP 6.6.1", "known_error": "In our tests on 43 lines of metals it missed the measured shifts by 0.3 eV on average, and Pd's and Pt's in intermetallics were about 0.6 too high."}, "notes": ["The sites of Sb are numbered as the structure lists them, and a value without a site is the mean over its atoms.", "A positive shift is a higher binding energy than the reference's. The initial-state part is from the level's depth in the ground state, and the screening part is positive where the hole is screened less well than in the reference. Satellites, vibrations and surfaces are left out.", "The level's depth is from the crystal's own cell, and the screening part from two runs of the supercell with the same settings, with the hole and without. There the hole's atom is a species of its own, and the others may have softer PAW files.", "The reference was calculated at its measured structure."], "values": {"binding_energy_from_the_fermi_level_eV": 527.95, "binding_energy_shift_eV": -0.25, "initial_state_part_eV": -0.21, "screening_part_eV": -0.04, "binding_energy_from_the_fermi_level_by_site_eV": {"Sb1": 527.96, "Sb2": 527.94}, "binding_energy_shift_by_site_eV": {"Sb1": -0.24, "Sb2": -0.26}, "initial_state_part_by_site_eV": {"Sb1": -0.19, "Sb2": -0.22}, "screening_part_by_site_eV": {"Sb1": -0.04, "Sb2": -0.03}, "counted_from": "the Fermi level", "reference_counted_from": "the Fermi level"}, "structure": {"cell": {"a": 17.902, "b": 4.747, "c": 7.385}, "sites": [["Ca", "4c", 0.1425, 0.25, 0.0272], ["Au", "4c", 0.0825, 0.25, 0.4089], ["Au", "4c", 0.3173, 0.25, 0.2671], ["Au", "4c", 0.3291, 0.25, 0.878], ["Au", "4c", 0.4646, 0.25, 0.4089], ["Sb", "4c", 0.2268, 0.25, 0.5775], ["Sb", "4c", 0.4857, 0.25, 0.7868]], "relaxed_in": "r²SCAN", "starting_structure": "a calculated one from the Alexandria database"}, "ground_state": {"method": "r²SCAN", "program": "our DFT code", "energy_above_hull_meV_per_atom": 76, "magnetic_order": "none"}, "run_times": {"this_property": ["VASP, r²SCAN ground state with its core levels, 2 runs: 48 s (2 atoms, 3,584 k-points) and 31 min (28 atoms, 140 k-points) on 16 vCPUs.", "VASP, r²SCAN ΔSCF core-level binding energy from a ground state and a core-hole run, 3 runs: from 2.2 min (32 atoms, 3×3×3 k-mesh) to 74 min (112 atoms, 16 k-points) on 16 vCPUs, summing to 2.3 h.", "Together these used 44 vCPU-hours.", "Its runs, timed or not, include those on its reference."]}}